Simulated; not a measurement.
{"formula": "Al2SnSe4", "space_group": "I4/m", "property": "band gap", "method": {"name": "HSE06, without phonons or spin–orbit coupling, but for the values that name the coupling", "program": "dft", "known_error": "In our tests on 150 semiconductors to which it gave 1 to 4 eV, HSE06 missed the measured gap by 0.3 eV on average, and was up to about 1 eV too narrow in ionic ones."}, "notes": ["HSE06's band edges were sought on its k-mesh, at points where the ground state's bands lie at or near their edges, and where its own levels pointed to a narrower gap. So a place that symmetry doesn't fix is usually taken from those bands, and is only rough.", "The change that spin–orbit coupling makes to the gap is from HSE06 made self-consistent with it.", "Coordinates of k are in the reciprocal axes of the conventional cell."], "values": {"band_gap_eV": 1.22, "gap_type": "indirect", "valence_top_at": "near k = (0.38, 0.11, 0.13)", "conduction_bottom_at": "Γ", "least_direct_gap_eV": 1.51, "least_direct_gap_at": "near k = (0.21, 0.04, 0)", "band_gap_with_spin_orbit_eV": 1.19, "least_direct_gap_with_spin_orbit_eV": 1.47}, "structure": {"cell": {"a": 7.735, "c": 6.154}, "sites": [["Al", "4d", 0, 0.5, 0.25], ["Sn", "2a", 0, 0, 0], ["Se", "8h", 0.1808, 0.3454, 0]], "relaxed_in": "r²SCAN+rVV10", "starting_structure": "a calculated one from the Alexandria database"}, "ground_state": {"method": "r²SCAN+rVV10", "program": "dft", "energy_above_hull_meV_per_atom": 97, "band_gap_eV": 0.73, "band_gap_with_spin_orbit_eV": 0.71, "magnetic_order": "none"}, "notes_on_the_results": {"notes": ["The remaining notes are on the crystal's structure and ground state.", "Another structure of this formula, one built by analogy with a form of PbAl₂Se₄, in space group Cccm, lies 69 meV per atom below the crystal."]}, "run_times": {"this_property": ["HSE06 single point with band energies, 2 runs (7 atoms): 8 s (3×3×3 k-mesh, bands at 2 k-points) and 18 s (5×5×5 k-mesh, bands at 8 k-points) on 16 vCPUs (AMD EPYC).", "HSE06+SOC single point with band energies (7 atoms, 3×3×3 k-mesh, bands at 2 k-points): 46 s on 16 vCPUs (AMD EPYC).", "Together these used 19 vCPU-minutes."]}}